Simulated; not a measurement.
{"formula": "NiHfF6", "space_group": "Fm-3m", "property": "refractive index and optical absorption", "method": {"name": "r²SCAN+U by independent particles, moved to HSE06's gap, without excitons, local fields, phonons or spin–orbit coupling", "program": "dft", "known_error": "We have no test on magnets, and in our tests on 54 other crystals with direct gaps over 1.2 eV, it missed the refractive index measured below the gap by 3% on average."}, "notes": ["In a magnet one shift for all transitions is crude, and those within an ion's own shell, which colour many such crystals, are missing.", "The onsets share the error of HSE06's gap. In our tests on 44 magnetic insulators of 3d metals, HSE06 missed the measured gap, mostly an edge of absorption, by 0.7 eV on average, and was usually too wide.", "The remaining notes are on the crystal's structure and ground state.", "In our tests on five chlorides and bromides, the gap in r²SCAN with a U was up to 1.5 eV too narrow. We have tested no fluoride, whose gap may be several eV too narrow.", "r²SCAN+U can choose the wrong magnetic order, or give one to a crystal that really has none."], "structure": {"cell": {"a": 7.986}, "sites": [["Ni", "4a", 0, 0, 0], ["Hf", "4b", 0.5, 0.5, 0.5], ["F", "24e", 0.2498, 0, 0]], "relaxed_in": "r²SCAN+U (U = 2.4 eV on Ni)", "starting_structure": "a calculated one from the Open Quantum Materials Database"}, "values": {"refractive_index_at_long_wavelengths": 1.45, "electronic_permittivity": 2.1, "refractive_index_at_589_nm": 1.46, "abbe_number": 74, "onset_of_direct_absorption_at_1_per_μm_eV": 7.26, "onset_above_band_gap_eV": 0.59, "onset_of_direct_absorption_at_10_per_μm_eV": 7.29, "direct_absorption_at_589_nm_per_μm": 0, "efficiency_of_an_ideal_solar_cell_0.5_μm_thick_by_direct_absorption_percent": 0.0}, "ground_state": {"method": "r²SCAN+U", "program": "dft", "energy_above_hull_meV_per_atom": 19, "magnetic_order": "antiferromagnetic"}, "notes_on_the_results": {"notes": ["Every transition is moved up by 1.09 eV, which makes the least direct gap 6.68 eV, as in HSE06. That is also its band gap, to within 0.02 eV.", "The transition across r²SCAN+U's least direct gap is forbidden or nearly so: its Kane energy 2|p|²/m is under 0.01 eV. No transition at that point up to 3.0 eV higher has a mean Kane energy of 1 eV.", "Direct absorption that is under 1 per μm, but can still matter in a thick piece, begins at the least direct gap of 6.68 eV.", "Up to 14 eV, the mean ε₂, smoothed by 0.1 eV, has 6 peaks, of which the lowest in energy and the most prominent are 0.56 at 7.3 eV, 1.2 at 9.2 eV, 5.5 at 10.3 eV and 2.0 at 12.9 eV."]}, "run_times": {"this_property": ["HSE06 single point with band energies (16 atoms, 25 k-points, bands at 5 k-points, spin-polarised): 30 s on 16 vCPUs (AMD EPYC).", "r²SCAN+U single point with independent-particle optics (16 atoms, 256 k-points, 163 bands, k·p interpolation between the k-points, spin-polarised): 60 s on 16 vCPUs (AMD EPYC).", "r²SCAN+U single point with independent-particle optics (16 atoms, 256 k-points, 1 k-point for the optics, 56 empty bands, spin-polarised): 30 s on 16 vCPUs (AMD EPYC).", "Together these used 32 vCPU-minutes."]}}